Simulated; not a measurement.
{"formula": "Lu3AlO6", "space_group": "Cmc2_1", "property": "relaxed structure and formation energy", "method": {"name": "r²SCAN", "program": "dft", "known_error": "On oxides and halides in our tests, it missed measured formation enthalpies by 0.07 eV per atom and volumes by 1% on average. Its competing phases and elements may have used any of our builds. Put on one zero, their energies agreed within 0.13 meV per atom in nine of ten, but about one magnetic run in fifty ended in another state."}, "notes": ["A learned potential took the relaxation's first steps, and DFT finished it. No distortion of lower symmetry was looked for, except any that an order of spins or orbitals brings, so the crystal may be unstable against one.", "The hull is built from a list of measured and predicted phases of these elements, in the same method. Most of those were relaxed by a learned potential and then loosely by DFT, which in a few left the potential's cell as it was.", "A label such as Lu1 counts that element's sites, in the structure's order.", "The formation energy is relative to hcp Lu (ferromagnetic in r²SCAN, unlike the real metal; the moments lower that metal by about 25 meV per Lu atom), fcc Al and O₂ molecules.", "The relaxed crystal is itself among the listed phases, one from the Materials Project.", "The gap in r²SCAN is typically 20 to 30% too narrow, by our tests."], "structure": {"cell": {"a": 8.642, "b": 10.806, "c": 5.269}, "sites": [["Lu", "4a", 0, 0.1023, 0], ["Lu", "8b", 0.192, 0.3947, 0.0486], ["Al", "4a", 0, 0.3049, 0.5818], ["O", "4a", 0, 0.2852, 0.2499], ["O", "4a", 0, 0.4572, 0.7091], ["O", "8b", 0.1553, 0.2367, 0.7508], ["O", "8b", 0.1609, 0.0178, 0.2749]], "relaxed_in": "r²SCAN", "before_relaxation": {"source": "a calculated one from the Materials Project", "space_group": "Cmc2_1", "cell": {"a": 8.661, "b": 10.867, "c": 5.275}, "sites": [["Lu", "4a", 0, 0.1015, 0], ["Lu", "8b", 0.1931, 0.3942, 0.0482], ["Al", "4a", 0, 0.3051, 0.5847], ["O", "4a", 0, 0.2865, 0.2502], ["O", "4a", 0, 0.4562, 0.7205], ["O", "8b", 0.1558, 0.2356, 0.7545], ["O", "8b", 0.1609, 0.0174, 0.2741]]}}, "values": {"formation_energy_eV_per_atom": -3.709, "energy_above_hull_meV_per_atom": 30, "cohesive_energy_eV_per_atom": 7.07, "band_gap_eV": 4.67, "gap_is_direct": false, "least_direct_gap_eV": 4.75, "density_g_per_cm3": 8.75, "volume_Å3_per_atom": 12.3, "magnetic_order": "none", "dimensions_of_bonding": 3, "is_polar": true, "nearest_neighbours_Å": {"Al–O": 1.76, "Lu–O": 2.14}, "neighbours": {"Lu1 and Lu2": "7 O at 2.14 to 2.53 Å", "Al": "4 O (1 at 1.76, 2 at 1.77 and 1 at 1.78 Å) [AlO₄ tetrahedron, angles 99 to 119°]", "O1 and O3": "1 Al at 1.76 to 1.77 Å and 3 Lu at 2.21 to 2.37 Å", "O2": "1 Al at 1.78 Å and 4 Lu (2 at 2.46 and 2 at 2.53 Å)", "O4": "4 Lu at 2.14 to 2.24 Å"}, "shortest_distances_of_other_pairs_Å": {"Lu–Al": 3.11, "Lu–Lu": 3.32}, "lowest_mixture_of_other_formulas": [{"formula": "Lu2O3", "space_group": "Ia-3", "share_of_atoms": 0.6, "formation_energy_eV_per_atom": -3.86, "structure_is_from": "the Materials Project"}, {"formula": "Lu3Al5O12", "space_group": "Ia-3d", "share_of_atoms": 0.4, "formation_energy_eV_per_atom": -3.556, "structure_is_from": "the Materials Project"}], "energy_above_that_mixture_meV_per_atom": 30}, "notes_on_the_results": {"notes": ["Through its 7 O, Lu1 shares edges with 8 Lu and 1 Al, and corners with 2 Lu and 1 Al. Through its 7 O, Lu2 shares a face with 1 Lu, edges with 5 Lu and 1 Al, and corners with 5 Lu and 3 Al. Through its 4 O, Al shares edges with 3 Lu, and corners with 7 Lu.", "Another structure of this formula, one from the Materials Project in space group R-3, lies 3 meV per atom above the crystal, which counts as a tie, and has nearly the same volume.", "No moments survive from a start with parallel spins.", "The band gap is indirect, from the zone-boundary point k = (0, 1, 0) to Γ. The least direct gap lies at Γ. Here k is in the reciprocal axes of the conventional cell."]}, "run_times": {"relaxation_and_ground_state": ["The learned potential PET-MAD, first guess at the structure, which DFT may not use (20 atoms): 15 s on 4 vCPUs (Intel Xeon).", "r²SCAN single point, 2 runs (20 atoms): 35 s (48 k-points, spin-polarised) and 62 s (180 k-points) on 4 vCPUs (AMD EPYC).", "r²SCAN relaxation (20 atoms, 48 k-points, 5 steps): 14 s on 16 vCPUs (AMD EPYC).", "r²SCAN single point with band energies (20 atoms, 48 k-points, bands at 67 k-points): 17 s on 16 vCPUs (AMD EPYC).", "r²SCAN single point with band energies (20 atoms, 48 k-points, bands at 15 k-points): 27 s on 4 vCPUs (AMD EPYC).", "Together these used 18 vCPU-minutes."]}}